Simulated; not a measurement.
{"formula": "PbUO4", "space_group": "Pbcm", "property": "orbital make-up of the electronic states", "method": {"name": "r²SCAN, with Löwdin's projections of the states", "program": "our DFT code", "known_error": "In our tests on 61 crystals, our DFT code and VASP agreed within 0.05 eV on a centre and 1 point on a share nine times in ten, but another choice of orbitals often changes a share by 10 to 60% of itself, and typically moves a centre by 0.1 eV, or by 0.3 for an early metal's d and 0.7 for a metal's p."}, "notes": ["Our DFT code projects the states on free atoms' orbitals, made orthogonal by Löwdin's method, and our own script averages over energy, so counts and shares are approximate.", "A shell's centre is the mean energy of the middle 80% of its filled states, over all its element's atoms, and its marks are the means around their 10% and 90% points. Its count includes its share of the bonds, so a formally empty shell has one too.", "What a shell has below the lowest energy that is counted, as in the 2s bands of N, O and F, is left out, so its count can be short.", "Energies are from the valence-band top, and states are counted down to −12 eV, or −17 for Pb 6s. A shell may have gaps between its marks, so its centre is a mean and needn't be a level. Weight in a distant band can pull a mark far out, and the centre too.", "In reality the 5f states of U are much changed by spin–orbit coupling and by correlation, which are left out, so their figures are only a rough guide.", "The shares of the highest filled and the lowest empty state are means over any states that are degenerate with them. Those within 0.3 eV can differ, since a flatter band nearby can outweigh that state.", "The rest of the states lies in shells that aren't named, such as most elements' outer s, or in no orbital, as between the atoms. Most metals' empty p shells aren't projected on, so their neighbours' counts and shares take in part of that weight.", "The d shell of U is wide enough to take in part of the neighbours' states, so its weight in the filled states can be too high.", "These states are calculated without spin–orbit coupling, which would split Pb 6p.", "The remaining notes are on the crystal's structure and ground state.", "Where empty 5f levels set the gap, that in r²SCAN can be far narrower than a hybrid functional's, and we haven't tested it against measurement.", "With spin–orbit coupling a gap in r²SCAN is usually too narrow, so it needn't be nearer the real one than the gap without."], "structure": {"cell": {"a": 5.586, "b": 7.98, "c": 8.248}, "sites": [["Pb", "4d", 0.4947, 0.2049, 0.25], ["U", "4a", 0, 0, 0], ["O", "4c", 0.8425, 0.25, 0], ["O", "4d", 0.1357, 0.0395, 0.25], ["O", "8e", 0.2963, 0.0863, 0.5782]], "relaxed_in": "r²SCAN", "starting_structure": "a calculated one from the Materials Project"}, "values": {"filled_shells": {"Pb 6s": {"electrons_per_atom": 1.9, "centre_eV": -5.66, "lower_mark_eV": -7.4, "upper_mark_eV": -1.2}, "Pb 6p": {"electrons_per_atom": 0.8, "centre_eV": -3.45, "lower_mark_eV": -4.7, "upper_mark_eV": -1.4}, "U 6d": {"electrons_per_atom": 1.7, "centre_eV": -3.76, "lower_mark_eV": -5.6, "upper_mark_eV": -2.2}, "U 5f": {"electrons_per_atom": 2.5, "centre_eV": -2.34, "lower_mark_eV": -3.6, "upper_mark_eV": -1.0}, "O 2p": {"electrons_per_atom": 4.6, "centre_eV": -2.67, "lower_mark_eV": -4.5, "upper_mark_eV": -1.1}}, "shares_within_0.3_eV_of_the_valence_band_top_percent": {"O 2p": 64, "U 5f": 15, "Pb 6s": 12, "Pb 6p": 1, "U 6d": 1, "the rest": 7}, "shares_within_0.3_eV_of_the_conduction_band_bottom_percent": {"U 5f": 99}, "shares_of_the_highest_filled_state_percent": {"O 2p": 64, "U 5f": 17, "Pb 6s": 12, "the rest": 7}, "shares_of_the_lowest_empty_state_percent": {"U 5f": 98, "Pb 6p": 1}}, "ground_state": {"method": "r²SCAN", "program": "our DFT code", "energy_above_hull_meV_per_atom": 0, "magnetic_order": "none"}, "run_times": {"this_property": ["Our DFT code, r²SCAN single point with density of states (24 atoms, 60 k-points, 490-point k-mesh for the density of states): 41 s on 16 vCPUs (AMD EPYC)."]}}